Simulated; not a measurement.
{"film": "amorphous In–Ga oxide (In:Ga = 3:1)", "defect": "one H in an oxygen vacancy", "series": "Single H atoms in oxygen vacancies in amorphous In–Ga oxide (In:Ga = 3:1), from site to site", "method": "Plane-wave PAW DFT in our DFT code, at the one k-point (¼, ¼, ¼) and at the film's own fixed lattice. r²SCAN found the structures, with the middle of a smooth cutoff at 330 eV in the searches and then at 540 eV. HSE06, DD-PBE0 and HISS are single points at those structures, at 510 eV. DD-PBE0 has 1/ε∞ = 0.255 of exact exchange, by the film's calculated ε∞, and HISS is a double range-separated hybrid. An even number of electrons was relaxed without spin, and then tested for a lower magnetic state in r²SCAN, but in the hybrids only at saddles with a narrow gap. \"HSE06, relaxed\" is no single point, but has each structure converged again in HSE06. At each charge DFT relaxed starting structures about the site, and for a full shell that stayed there a learned potential proposed more. The lowest form at the site was taken, which needn't be the lowest in the cell. Where hops were searched, it then settled, step by step, into any lower minimum that it reaches with its electrons kept, either over less than 0.2 eV or, if that minimum is no hop away, by a way no higher than its lowest hop. Values are for the settled form unless they say otherwise. Only forms with the H on metal were searched, and a hydroxyl beside trapped electrons may lie lower. Further electrons count as the defect's if a metal within 4.2 Å of the H has a good share of them, so their trap may be a new bond beside it. Some starts at −1 moved metals or an O by 1 to 3 Å to make room for one, and how fast such a form arises is unknown. The learned potential followed up only the first round of those starts, and only where that gave a new or lower form. A formation energy has the Fermi level at the conduction edge, counts O from ½O₂ and H from ½H₂ at rest, and has Kumagai and Oba's correction for a charge's images. A level (q/q′) is the Fermi level at which those charges tie. Levels are counted from the same method's conduction edge in the perfect cell, with its atoms at rest, so a negative one is in the gap and a positive one in the band. That edge is at Γ, from a 2×2×2 mesh. Electrons that spread over more than a quarter of the atoms are the band's, and give no value. Atoms' shares and charges, lengths and harmonic wavenumbers are r²SCAN's. A free energy adds the ideal gas and three modes for each atom that comes or goes, and no other change in the film's vibrations or edges. To see whether the glass itself had relaxed, each full shell's form was undone, with any missing O put back in the best of up to 25 holes. A form one hop away wasn't, and may include such a gain. It's the end of one of the lowest few hops, and others may end lower. In, Ga and Zn count as bonded to O within 2.65, 2.35 and 2.5 Å, and to H within 2.45, 2.2 and 2.25. A bond to O is broken or made if it passes that by 0.15 Å on both sides. Coordinates are in Å from the O, the vacant site, the H or the middle of two H.", "film's_making": "The film is modelled by 8 cubic, periodic and stoichiometric cells of 180 atoms, with no surface and no hydrogen of their own. A learned potential cooled each from a melt, at 10 K/ps from 1,900 to 700 K, at no pressure. r²SCAN relaxed the cells to zero pressure, though a cube keeps a shear stress of about 1 GPa, and aged them: it put a vacancy (neutral, and +2) or a proton at each O, or a hydride beside each metal atom, relaxed, undid that and relaxed again, and kept any form that was over 0.04 eV lower with no O–O or metal–metal bond. A wider search can still find lower ones. A sputtered or ALD film isn't made so, and its structure may differ.", "known_errors": "At 34 sites r²SCAN's search was repeated with twice the effort and another seed. Of their 60 forms, 49 kept their energy within 0.05 eV. Seven came out lower, by up to 0.4 eV (about 30% of r²SCAN's gap), and four higher, by up to 0.75. Forms in five compositions were relaxed again in cells eight times as large, in r²SCAN at the lower cutoff and with no new search. Some bare vacancies then gave their electrons to the band, and fell by 0.4 to 1.5 eV (30% of r²SCAN's gap or more), so the small cell can hold forms that a film wouldn't. They were all three neutral ones whose filled level lay within 0.3 eV of the conduction edge, three of 13 from there to 0.7, and seven of nine at +1 within 0.6, but none of 13 deeper forms. With electrons kept at the defect, 39 levels moved by 0.05 eV (root mean square; 4% of that gap), and 81 formation energies by 0.06, but 20 others, in which more than five atoms move over 0.5 Å, by 0.18 (15%). At the same structures, 16 r²SCAN levels differed in VASP by 0.04 eV, and 40 formation energies by 0.07 (root mean squares; 3 and 5% of the gap). From each method's conduction edge, 29 levels lay on average 0.57 eV higher in r²SCAN than in the RPA with G₀W₀'s edge, and 0.40 higher in HSE06 (19 and 14% of G₀W₀'s gap). DD-PBE0's and HISS's differed from the RPA's by 2 and 5% of it (root mean squares), though their gaps are 17% wider. Those tests were made before starts that rearrange the film were added at −1. With about twice the starts, that form's energy then stayed within 0.05 eV at 11 of 16 sites, fell at two, by up to 0.7 eV (about half of r²SCAN's gap), and rose at three, by up to 0.5. In cells eight times as large, 20 forms with two electrons trapped beside one H were relaxed again too. Five of the nine whose filled level lay over r²SCAN's conduction edge or within 0.3 eV of it gave them to the band, but none of 11 deeper ones. With their electrons kept, their levels moved by 0.05 eV (root mean square; 3% of r²SCAN's gap). ", "lab_check": "We found no measured thermodynamic level or formation energy of this defect in an amorphous film, so those and their trends with composition are unchecked. In crystalline ZnO, r²SCAN makes H on an O site a shallow donor, as is observed. Five of hydrogen's harmonic wavenumbers in crystalline ZnO and In₂O₃ were 5.3% from measured ones in r²SCAN (root mean square, with the stretches' anharmonicity taken out), which just misses our bar of 5%. This defect's two were 8% low and 5% high. HSE06's gap of amorphous InGaZnO₄ is 21% under measured ones, and DD-PBE0's and HISS's are 8 to 9% over.", "cell": {"atoms": "In54 Ga18 O108", "side_Å": 13.25, "film's_density_g/cm³": 6.51}, "site": "cell 8, site 112 (In3Ga), an O that was chosen at random, apart from its cell's others", "that_O_in_the_perfect_film": {"its_metals_(and_how_many_O_each_has)": "Ga at 1.92 Å (5 O), In at 2.11 Å (6 O), In at 2.16 Å (5 O), In at 2.49 Å (6 O)", "Bader_charge_e": -1.3, "electron's_potential_energy_over_the_mean_at_O_eV": -0.34, "atoms_within_3.5_Å_xyz": "O 0.00 0.00 0.00; Ga -1.88 -0.10 0.37; In 0.78 1.28 -1.49; In 0.32 -2.13 -0.13; In 0.00 1.76 1.77; O -1.45 -2.00 1.18; O -0.20 2.77 -0.16; O -1.62 0.45 2.24; O -0.90 0.98 -2.73; O -2.64 1.58 -0.08; O -0.36 -2.32 -2.04; O 2.07 1.74 1.81; O -2.99 -1.07 -0.83; O 2.23 -2.37 0.58"}, "cell's_gap_eV": {"r²SCAN": 1.32, "HSE06": 2.29, "DD-PBE0": 3.03, "HISS": 3.22, "HSE06, relaxed": 2.32}, "calculated_static_permittivity_in_the_correction": 15.0, "charges": [{"charge": "+1", "starting_structures": "28", "hydrogen_is": "H on metal", "hydrogen": [{"nearest_O_Å": 2.874, "its_metals": "In at 1.89 Å (5 O), In at 1.97 Å (4 O)", "Bader_charge_e": -0.46}], "from_the_chosen_site_Å": 0.55, "film's_change": {"furthest_move": "Ga by 0.55 Å", "move_over_0.5_Å": "1 Ga", "bonds_made": "1 Ga–O"}, "atoms_within_3.5_Å_xyz": "H 0.00 0.00 0.00; In 0.35 1.39 -1.23; In -0.16 -1.96 0.12; O -0.67 2.79 0.13; O -0.83 -2.17 -1.78; O 1.74 -2.20 0.89; O -1.91 -1.73 1.42; Ga -2.80 -0.02 0.95; In -0.46 2.02 2.12; O -1.36 1.09 -2.42; O 1.87 0.36 -2.44; O 1.60 1.89 2.09; O -1.95 0.62 2.54; O 3.30 0.28 0.28; O 2.02 2.75 -0.78", "H's_wavenumbers_cm⁻¹": [1439, 750, 581], "formation_energy_eV": {"r²SCAN": 3.31, "HSE06": 3.27, "DD-PBE0": 3.6, "HISS": 3.88, "HSE06, relaxed": 3.31}, "of_which_the_images'_correction_in_r²SCAN_eV": 0.07, "a_lower_form_one_hop_away": {"hop": "from H on metal to a hydroxyl", "barrier_in_r²SCAN_eV": 1.29, "formation_energy_eV": {"r²SCAN": 2.58, "HSE06": 2.49, "DD-PBE0": 2.84, "HISS": 3.28, "HSE06, relaxed": 2.54}}, "to_add_for_a_free_energy_eV": {"for its O, against 0.2 bar of O₂": {"100 °C": -0.39}, "for its H, against 0.05 bar of H₂": {"100 °C": 0.29}, "note": "Those two gases can't be in equilibrium together. In H₂, water sets a far lower potential for O, which wasn't calculated."}}, {"charge": "0", "starting_structures": "8, of which 8 gave electrons to the conduction band", "no_form": "r²SCAN found none here, and the hybrids weren't tried."}, {"charge": "−1", "starting_structures": "74, of which 52 gave electrons to the conduction band, 1 went to another place or bonding and 2 trapped their charge elsewhere in the film", "hydrogen_is": "H on metal", "hydrogen": [{"nearest_O_Å": 2.835, "its_metals": "In at 1.85 Å (5 O), In at 1.97 Å (4 O)", "Bader_charge_e": -0.47}], "trapped_electrons": {"of_the_highest_filled_level": "In with 4 O has 27% (and gains 0.76 e), In with 6 O has 5% (and gains 0.12 e)", "closest_of_those_metals": "In–In at 3.00 Å, against 3.12 in the perfect film"}, "from_the_chosen_site_Å": 0.62, "film's_change": {"furthest_move": "O by 1.86 Å", "move_over_0.5_Å": "2 O and 1 Ga", "bonds_broken": "1 In–O and 1 Ga–O", "bonds_made": "1 In–O and 2 Ga–O"}, "atoms_within_3.5_Å_xyz": "H 0.00 0.00 0.00; In 0.31 1.45 -1.12; In -0.17 -1.96 0.20; O -0.90 -2.08 -1.71; O -1.91 -1.56 1.50; O 1.66 -2.16 1.13; O -1.36 1.17 -2.39; O 1.83 0.43 -2.36; O -0.71 2.94 0.11; Ga -2.86 0.09 1.02; In -0.52 2.11 2.23; O 3.19 0.29 0.32; O 2.02 2.76 -0.60", "H's_wavenumbers_cm⁻¹": [1505, 693, 563], "trapped_electrons'_Kohn–Sham_level_eV": {"r²SCAN": 0.34, "HSE06": 0.04, "DD-PBE0": -0.58, "HISS": -0.21, "HSE06, relaxed": -0.24}, "formation_energy_eV": {"r²SCAN": 5.54, "HSE06": 5.42, "DD-PBE0": 5.16, "HISS": 5.72, "HSE06, relaxed": 5.35}, "of_which_the_images'_correction_in_r²SCAN_eV": 0.06, "to_add_for_a_free_energy_eV": {"for its O, against 0.2 bar of O₂": {"100 °C": -0.39}, "for its H, against 0.05 bar of H₂": {"100 °C": 0.28}, "note": "Those two gases can't be in equilibrium together. In H₂, water sets a far lower potential for O, which wasn't calculated."}}], "level_(+1/−1)_from_the_conduction_edge_eV": {"r²SCAN": 1.12, "HSE06": 1.08, "DD-PBE0": 0.78, "HISS": 0.92, "HSE06, relaxed": 1.02}, "that_level_with_the_lower_forms_one_hop_away_eV": {"r²SCAN": 1.48, "HSE06": 1.47, "DD-PBE0": 1.16, "HISS": 1.22, "HSE06, relaxed": 1.4}, "stable_charge_at_the_conduction_edge,_before_any_hop": {"r²SCAN": "+1", "HSE06": "+1", "DD-PBE0": "+1", "HISS": "+1", "HSE06, relaxed": "+1"}, "those_methods_agree_on_it": true, "formation_energy_of_this_site's_vacancy_with_no_H,_before_any_settling_elsewhere,_by_charge_eV": {"+2": {"r²SCAN": 3.91, "HSE06": 4.01, "DD-PBE0": 4.68, "HISS": 5.1, "HSE06, relaxed": 4.06}, "0": {"r²SCAN": 3.93, "HSE06": 3.72, "DD-PBE0": 3.75, "HISS": 4.18, "HSE06, relaxed": 3.71}}, "energy_of_filling_it_from_H₂,_for_each_H,_with_electrons_at_the_conduction_edge_eV": {"from charge 0 to +1": {"r²SCAN": -0.62, "HSE06": -0.45, "DD-PBE0": -0.15, "HISS": -0.3, "HSE06, relaxed": -0.41}, "from charge +2 to +1": {"r²SCAN": -0.6, "HSE06": -0.74, "DD-PBE0": -1.08, "HISS": -1.22, "HSE06, relaxed": -0.76}}, "repeats": [{"method": "r²SCAN in VASP 6.6.1, with its usual PAW potentials (In_d, Ga_d, Zn, O and H), at 600 eV and at the same k-point and structures. Where a filled level lies within 0.5 eV of the conduction edge, the lower of a singlet and a triplet is taken. A charged cell's PBEsol start warns of BRMIX, as it begins from neutral atoms. The gases, the alignment, the gap and the edge are VASP's own, the last two from a run at Γ alone.", "cell's_gap_eV": 1.3, "formation_energy_by_charge_eV": {"+1": 3.4, "−1": 5.56}, "level_(+1/−1)_from_the_conduction_edge_eV": 1.08}], "notes": ["At charge −1, in r²SCAN, HSE06, HISS and relaxed HSE06, the highest filled level lies over the conduction edge or within 0.3 eV of it, so in a larger cell the band may take its electrons.", "At charge −1, a start whose charge was trapped further off, and so doesn't count as this defect's, lay 0.2 eV lower in the search."], "note_on_the_runs": "A run of rough relaxations has up to four, with the time of all and the steps of the longest.", "run_times": ["rough r²SCAN relaxations of a search, in our DFT code, 13 runs (180 atoms): 46 to 361 s each on 8 vCPUs (AMD EPYC, Intel Xeon).", "relaxations with a learned potential, and not DFT, 2 runs (180 atoms): 3 to 9 s each on one shared H100.", "rough r²SCAN relaxations of a search, in our DFT code, 26 runs (180 atoms): 185 to 3,376 s each on 4 vCPUs (AMD EPYC, Intel Xeon).", "r²SCAN relaxation and single point, in our DFT code, 3 runs (180 atoms): 220 to 302 s each on 8 vCPUs (AMD EPYC).", "single points in HSE06, DD-PBE0, HISS, with the search for lower states, in our DFT code, 3 runs (180 atoms): 41 to 55 s each on one H100.", "HSE06 relaxation and single point, in our DFT code, 3 runs (180 atoms): 24 to 27 s each on one H100.", "r²SCAN force constants by finite differences, in our DFT code, 3 runs (180 atoms): 247 to 541 s each on 8 vCPUs (AMD EPYC, Intel Xeon).", "the molecule O₂ in each method, in our DFT code (2 atoms): 43 s on one H200.", "the molecule H₂ in each method, in our DFT code (2 atoms): 44 s on one H200.", "single points in r²SCAN, HSE06, DD-PBE0, HISS, with the search for lower states, in our DFT code (180 atoms): 147 s on one H100.", "single points in HSE06, with the search for lower states, in our DFT code (180 atoms): 44 s on one H100."]}